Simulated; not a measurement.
{"formula": "Ta2NbP", "space_group": "Cmcm", "property": "orbital make-up of the electronic states", "method": {"name": "r²SCAN, with Löwdin's projections of the states", "program": "our DFT code", "known_error": "In our tests on 61 crystals, our DFT code and VASP agreed within 0.05 eV on a centre and 1 point on a share nine times in ten, but another choice of orbitals often changes a share by 10 to 60% of itself, and typically moves a centre by 0.1 eV, or by 0.3 for an early metal's d and 0.7 for a metal's p."}, "notes": ["Our DFT code projects the states on free atoms' orbitals, made orthogonal by Löwdin's method, and our own script averages over energy, so counts and shares are approximate.", "A shell's centre is the mean energy of the middle 80% of its filled states, over all its element's atoms, and its marks are the means around their 10% and 90% points. Its count includes its share of the bonds, so a formally empty shell has one too.", "Energies are from the Fermi level, and states are counted down to −17 eV. A shell may have gaps between its marks, so its centre is a mean and needn't be a level. Weight in a distant band can pull a mark far out, and the centre too.", "Densities of states are of both spins, and are converged to about 5%, except beside narrow peaks and in dips. Those at the Fermi level are averaged over about 0.1 eV, so beside a steep edge they take in its tail.", "The rest of the states lies in shells that aren't named, such as most elements' outer s, or in no orbital, as between the atoms. Most metals' empty p shells aren't projected on, so their neighbours' counts and shares take in part of that weight.", "These states are calculated without spin–orbit coupling, which would split Ta 5d."], "values": {"filled_shells": {"Ta 5d": {"electrons_per_atom": 4.1, "centre_eV": -2.74, "lower_mark_eV": -6.6, "upper_mark_eV": -0.8}, "Nb 4d": {"electrons_per_atom": 4.3, "centre_eV": -2.52, "lower_mark_eV": -5.7, "upper_mark_eV": -0.8}, "P 3p": {"electrons_per_atom": 3.5, "centre_eV": -5.49, "lower_mark_eV": -7.1, "upper_mark_eV": -2.7}}, "states_at_the_fermi_level_per_eV_per_atom": 0.41, "mean_states_per_eV_per_atom_in_ranges_from_the_fermi_level": {"−1.5 to 0 eV": 0.52, "−0.3 to 0 eV": 0.36, "0 to 0.3 eV": 0.54, "0 to 1.5 eV": 0.62}, "shares_at_the_fermi_level_percent": {"Ta 5d": 53, "Nb 4d": 36, "P 3p": 3, "the rest": 8}, "states_at_the_fermi_level_per_eV_per_atom_of_its_element": {"Ta 5d": 0.43, "Nb 4d": 0.6, "P 3p": 0.055}}, "structure": {"cell": {"a": 3.429, "b": 9.646, "c": 7.94}, "sites": [["Ta", "8f", 0, 0.1431, 0.0544], ["Nb", "4c", 0, 0.4549, 0.25], ["P", "4c", 0, 0.7449, 0.25]], "relaxed_in": "r²SCAN", "starting_structure": "a calculated one from the Alexandria database"}, "ground_state": {"method": "r²SCAN", "program": "our DFT code", "energy_above_hull_meV_per_atom": 13, "magnetic_order": "none"}, "notes_on_the_results": {"notes": ["Within 1.5 eV of the Fermi level the density of states, per eV and atom and averaged over about 0.1 eV, is highest (0.98) at the lower end of that range. Within 1.5 eV of the Fermi level it is lowest (0.35) at −0.15 eV."]}, "run_times": {"this_property": ["Our DFT code, r²SCAN single point with density of states (8 atoms, 605 k-points, 3,600-point k-mesh for the density of states): 20 s on 16 vCPUs (AMD EPYC)."]}}